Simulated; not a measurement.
{"fragment": "B", "formula": "B", "face": "tetragonal MoSi₂(112)", "about": "Part of a survey of atoms and small clusters of C, B, Si and P, some with N or O, which a precursor or co-reactant might leave in the thermal atomic layer deposition of MoSi2 on itself. The slab was cut from the crystal at rev-vdW-DF2's lattice (a = 3.215, c = 7.867 Å), and is 8.3 Å thick, with its lowest 57% of atoms held and Si outermost. In rev-vdW-DF2 it had the lowest surface energy of 19 endings of 9 low-index faces that aren't polar, each in its smallest cell, at chemical potentials midway between those of the film's equilibria with its two neighbouring solids. In rev-vdW-DF2's tests of this slab with Cl, CO and an adatom, a finer k-mesh than the energies' moved an energy of adsorption by up to 0.02 eV (1.8%), a wider cell (where the site was the same) by 0.03 eV (2.3%), and more held layers by 0.09 eV (7.4%), where the percentages are of those energies' mean size. Its outer atoms shift off their symmetric places, in patterns that lie within 0.02 eV a cell of one another. The film is taken to be this form of the crystal, though it may grow in another, or be amorphous.", "method": "Plane-wave PAW DFT. rev-vdW-DF2 made the structures and vibrations, from starts that learned potentials proposed, and r²SCAN+rVV10, optB88-vdW and RPBE are single points on those structures. optB88-vdW is close kin to rev-vdW-DF2, so their agreement shows little, and RPBE has no dispersion, so it binds large fragments too weakly. A star marks what is adsorbed. Each fragment is alone in its cell on a clean face, where a film that grows is crowded and rough. Energies are electronic, with no zero-point energy unless they say so. The slab is Mo24Si60, with its lowest 48 atoms held, in a cell of 1.24 nm² by 22.5 Å, with a dipole correction. Its k-mesh is 2×2 shifted for structures and 3×3 for energies, which are extrapolated from a Gaussian smearing of 0.2 eV. Each energy had a search for lower electronic states. rev-vdW-DF2's also tested for a magnet, and the other methods have spin only where it found one. Free molecules and solids were relaxed in rev-vdW-DF2 too, in cells and meshes of their own, and each method has one cutoff for them and the slab. Atoms count as bonded within 1.22 times the sum of their covalent radii plus 0.1 Å, and hollows of different stacking aren't told apart. Wavenumbers are with the slab held still, so by the reduced mass the stretch of a bond to one of its atoms is too low, by up to about half where that atom is much the lighter.", "search": "The learned potential PET-MAD relaxed 32 starts, which were made by docking it at random sites. Another learned potential relaxed 48 more starts. DFT relaxed 3 of the proposed structures.", "known_errors": ["Against 9 binding energies of H, O and small molecules on Ru, Rh and Ir, derived from measurements, the mean absolute error was 0.33 eV (29% of the mean size) in rev-vdW-DF2, 0.49 (43%) in r²SCAN+rVV10, 0.33 (29%) in optB88-vdW and 0.29 (25%) in RPBE. In rev-vdW-DF2, all of them were too strong. RPBE's error is mostly that of NH₃ and two alkanes, which it binds too weakly or not at all. In rev-vdW-DF2, 7 differences between them of over 0.2 eV (0.61 on average) were 25% off, and 100% had the right sign. So rev-vdW-DF2 missed our pass mark (0.2 eV and 25%, with differences under 50% off and 85% right in sign). Trends between faces are barely tested. No measured case had a halogen, a precursor or a large ligand, or was on Mo or a compound.", "No measured case had B, Si, P, a bare cluster or a C–C scission, and the error in an energy of formation grows with each atom.", "A random 75 early fragments were searched again, about three times as hard and from another seed. In rev-vdW-DF2 that found a state over 0.1 eV lower (3% of a mean formation energy) in 6 of them, by at most 0.8 eV. The larger ones among them had had about 50 to 65 starts on PET-MAD, where later ones have 112."], "formation_energy_eV": {"reaction": "BH3(g) → B* + 1.5 H2(g)", "rev-vdW-DF2": -0.6, "r²SCAN+rVV10": -0.53, "optB88-vdW": -0.51, "RPBE": -0.34, "range": "0.26 eV, 53% of their mean size (0.09 eV without RPBE)", "signs": "agree"}, "in_rev-vdW-DF2": {"bonded": "B to 3 Mo and 4 Si", "bonds_to_the_slab_Å": {"B1–Si(s)": [2.01, 2.01, 2.02, 2.22], "B1–Mo(s)": [2.44, 2.49, 2.66]}, "bader_charge_e": -1.7, "work_function_eV": {"clean": 4.58, "with_it": 4.65}, "d_band_centre_of_the_bonded_atoms_when_clean_eV": -0.27, "largest_move_of_a_slab_atom_Å": 1.0, "wavenumbers_cm-1": "395 582 629", "poses_and_their_eV_above_it_on_the_structures_mesh": [["B to 3 Mo and 4 Si", 0.0], ["B to 1 Mo and 4 Si", 0.69], ["B to 1 Mo and 4 Si", 0.93]], "structure_Å": "B1 0.00 0.00 -0.95; Mo(s) 0.09 -1.66 -3.02; Si(s) -0.81 0.88 -2.57; Si(s) 1.86 -0.10 -1.68; Mo(s) -2.28 -0.85 -1.15; Mo(s) 0.89 2.32 -1.15; Si(s) -0.04 -1.90 -0.30; Si(s) -0.95 1.41 0.48"}, "doubts": ["Some of these results are doubtful; see the notes after them."], "notes_on_the_results": {"doubts": ["It moves an atom of the slab by 1.0 Å, so it doesn't simply lie on the face as that was cut.", "It has an atom of B sunk below the slab's outer ones, and lies 0.69 eV in rev-vdW-DF2 under its lowest pose without that. Sites under a face weren't sought, so another face's or fragment's may have been missed."]}, "run_times": ["a search for a fragment's poses with the learned potential PET-MAD (85 atoms): 90 s on 16 vCPUs (AMD EPYC).", "relaxations with a learned potential, and not DFT (85 atoms): 6 s on one shared H100.", "rev-vdW-DF2 relaxation of a slab, 4 runs (84 to 85 atoms): 23 to 184 s each on 16 vCPUs (AMD EPYC, Intel Xeon).", "rev-vdW-DF2 single point on a slab, with a search for lower electronic states, 3 runs (84 to 85 atoms): 14 to 256 s each on 16 vCPUs (AMD EPYC, Intel Xeon).", "r²SCAN+rVV10 single point on a slab, with a search for lower electronic states, 2 runs (84 to 85 atoms): 67 to 186 s each on 16 vCPUs (AMD EPYC, Intel Xeon).", "optB88-vdW single point on a slab, with a search for lower electronic states, 2 runs (84 to 85 atoms): 36 to 38 s each on 16 vCPUs (AMD EPYC).", "RPBE single point on a slab, with a search for lower electronic states, 2 runs (84 to 85 atoms): 15 to 25 s each on 16 vCPUs (AMD EPYC).", "rev-vdW-DF2 force constants of an adsorbate by finite differences in the DFT code (85 atoms): 150 s on 16 vCPUs (Intel Xeon)."]}